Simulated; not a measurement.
{"formula": "Ca3In2P4", "space_group": "Pnnm", "property": "dielectric response", "method": {"name": "r²SCAN perturbation theory, at 0 K", "program": "dft", "known_error": "In our tests against measurements, in r²SCAN, electronic permittivities of main-group and closed-shell compounds were typically 4% too high (65 crystals), and static ones under 20 were 4% off (85, mostly measured at room temperature)."}, "notes": ["In our tests on crystals that have gaps under 1.5 eV and no Pb or Bi, the electronic permittivity was up to 40% off.", "The indices and the reflectance, at normal incidence, hold well below the gap and above the vibrations, and the polarisability is by Clausius and Mossotti's relation. A single permittivity is a mean over directions, and the single index and the reflectance follow from the mean electronic permittivity. The principal indices are listed lowest first, and the birefringence is their spread.", "Tensors have x along a and y in the plane of a and b, and a Born tensor is that of the atom at its site's listed position, with a row for each direction of the field. An element's sites are numbered in the structure's order.", "The listed frequencies are harmonic, at Γ and transverse, with each degenerate set given once. Stability away from Γ wasn't calculated.", "The remaining notes are on the crystal's structure and ground state.", "The gap in r²SCAN is typically 20 to 30% too narrow, by our tests."], "caution": "Some of these results are doubtful; see the notes after them.", "values": {"static_permittivity": 19.4, "electronic_permittivity": 8.88, "ionic_permittivity": 10.6, "refractive_index": 2.98, "principal_refractive_indices": [2.921, 3.001, 3.015], "birefringence": 0.094, "reflectance_below_the_gap": 0.247, "electronic_polarisability_Å3_per_formula_unit": 37.3, "static_permittivity_tensor": [[26.1, 0, 0], [0, 17.2, 0], [0, 0, 15.1]], "electronic_permittivity_tensor": [[8.53, 0, 0], [0, 9.09, 0], [0, 0, 9.01]], "born_charges_e": [{"site": "Ca1", "mean": 2.18, "tensor": [[2.62, 0.03, 0], [-0.15, 1.64, 0], [0, 0, 2.27]]}, {"site": "Ca2", "mean": 2.53, "tensor": [[2.06, -0.4, 0], [-0.01, 3.11, 0], [0, 0, 2.43]]}, {"site": "In", "mean": 2.45, "tensor": [[2.35, -0.19, 0], [-0.37, 2.27, 0], [0, 0, 2.72]]}, {"site": "P1", "mean": -3.17, "tensor": [[-2.64, -0.16, 0], [-0.07, -3.25, 0], [0, 0, -3.61]]}, {"site": "P2", "mean": -2.9, "tensor": [[-3.08, 0.06, 0], [0.28, -2.95, 0], [0, 0, -2.67]]}], "infrared_active_frequencies_cm-1": [44, 73, 91, 104, 126, 139, 151, 153, 156, 164, 169, 194, 237, 237, 252, 267, 269, 271, 279, 288, 313, 336], "permittivity_that_each_adds": [0.01, 2.72, 0.37, 0.02, 0.01, 1.23, 0.61, 0.32, 0.0, 0.54, 0.12, 0.05, 0.55, 0.0, 1.33, 0.35, 1.07, 0.82, 0.02, 0.23, 0.11, 0.09], "other_optical_frequencies_cm-1": [64, 64, 70, 77, 96, 99, 105, 107, 120, 129, 130, 137, 145, 152, 175, 194, 196, 233, 235, 264, 265, 272, 274, 277, 288, 297, 311, 316, 325], "highest_polar_longitudinal_frequency_cm-1": 348}, "structure": {"cell": {"a": 6.523, "b": 15.802, "c": 4.188}, "sites": [["Ca", "2a", 0, 0, 0], ["Ca", "4g", 0.2711, 0.1953, 0], ["In", "4g", 0.1374, 0.4116, 0], ["P", "4g", 0.2363, 0.8283, 0], ["P", "4g", 0.2528, 0.569, 0]], "relaxed_in": "r²SCAN", "starting_structure": "a calculated one from the Alexandria database"}, "ground_state": {"method": "r²SCAN", "program": "dft", "energy_above_hull_meV_per_atom": 0, "magnetic_order": "none"}, "notes_on_the_results": {"notes": ["The k-mesh may be coarse for the vibrations. It wasn't refined further, since a small error in their forces would change the static permittivity by under 4%.", "The least direct gap is only 1.15 eV in r²SCAN, whose gaps are usually too narrow, so the electronic permittivity and the figures that grow with it may be too large. In our tests r²SCAN's ε∞ was 7% above measurement in GaAs, but 29% in Cu₂O, whose band edge has d states.", "Of the 10.6 that the ions add to the mean permittivity, 2.72 comes from the vibration at 73 cm⁻¹ (kinetic energy 84% Ca), 1.33 from that at 252 cm⁻¹ (79% P and 13% In) and 1.23 from that at 139 cm⁻¹ (54% Ca, 34% P and 12% In). The polar vibrations' mean frequency, weighted by what each adds and taken over inverse squares, is 119 cm⁻¹.", "The lowest optical vibration's kinetic energy is 62% In, 26% P and 12% Ca, and the highest one's 76% P and 15% Ca.", "The structure's symmetry forbids piezoelectricity.", "The remaining notes are on the crystal's structure and ground state.", "Learned potentials relaxed some other structures of this formula and put them higher, and DFT didn't calculate them, so one may still be lower."]}, "run_times": {"this_property": ["r²SCAN DFPT Γ-point phonons, permittivity and Born charges with their ground state (18 atoms, 48 k-points, 231-point k-mesh for the density and further k-points of its own for the field's response): 3.5 min on 16 vCPUs (AMD EPYC)."]}}